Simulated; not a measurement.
{"material": "amorphous Si₀.₈Ta₀.₂O₂.₁ on GaSb", "family": "amorphous insulators on silicon, germanium and other cubic channels", "design": {"channel": "GaSb", "host": "Si", "guest": "Ta", "share": 0.2, "nitrogen": 0}, "what": "one periodic stack of amorphous Si₀.₈Ta₀.₂O₂.₁ and GaSb(001), with two interfaces", "formula": "Ga48Ta10O117Sb40Si40", "method": "A stack is periodic, with two abrupt interfaces on GaSb(001), and has no native oxide, interlayer, hydrogen or fixed charge. Both of the channel's faces end in Ga. The insulator has just enough extra anions to take the electrons of the faces' cut bonds. The insulator was melted and quenched between the faces by the learned potential PET-MAD, with every mass set to 25 u, under restraints that keep the channel whole, its back bonds free of anions, the anions apart and the film unpolarised. Then r²SCAN relaxed it for up to about eight steps at one k-point, with the channel's inner planes held, and lined up the two sides by the potentials at their atoms. The insulator's edges are medians over 6 cells of the glass alone, which PET-MAD quenched and r²SCAN relaxed. They are from PBE0 with 1/ε∞ of exact exchange, in one snapshot of PET-MAD's zero-point and 300 K vibrations. The channel's edges are HSE06's at r²SCAN's lattice, with the valence edge raised as spin–orbit coupling raises r²SCAN's. The code is our DFT code, but for the channel's lattice and spin–orbit shift and the glass's ε∞, which are VASP's.", "check_against_measurements": {"summary": "This method failed its check, against internal photoemission from one group on 12 channels and photoemission from seven groups on silicon. Between channels, a change in the insulator's conduction edge over the channel's valence edge was 0.68 eV off (root mean square), where 0.5 was allowed and predicting no change gives 0.70. A change of insulator was 0.69 eV off for electrons, against 0.64, and 0.87 for holes, against 0.92. Without silica, both were about twice as far off as predicting no change. Against internal photoemission, the conduction edges of insulators other than silica lay 0.5 eV too low on silicon, on average, and 0.5 eV too high on germanium. Barriers for holes were 0.7 eV too high on average, and Al₂O₃'s and HfO₂'s on silicon 0.9 to 2.3 eV too high. Nine of the alloy channels weren't compared, SiGe among them. The channel's gap, which the barrier for electrons subtracts, is unchecked, as are the density, the permittivity and the bonds.", "properties": {}}, "caveats": ["The potential feels no long-range field, and it sets where the ions near the interface end up, and so the interface's dipole. Melting eight pairs again in r²SCAN moved their mean barriers by up to 0.7 eV, and the standard errors leave that out.", "A stack has a gap if r²SCAN gives it over 0.3 eV at its one k-point. The others are averaged in, and the mean is unsound if they are the majority.", "By our own rule, a cell is partly crystallised if its cations' strongest Bragg peak is over half a perfect crystal's. Glassy ones have 0.15 to 0.4 of it, and some lie between.", "The hybrid's gaps of these glasses can miss those of real films by about 2 eV either way. Silica's is 9.9 eV against a measured 8.9 (Afanas'ev and Stesmans, 2000)."], "this_stack": {"electron_barrier_ev": 1.974, "hole_barrier_ev": 5.755, "r2scan_gap_at_one_k_point_ev": 0.906}, "mean_of_all_stacks": {"electron_barrier_ev": 2.719, "hole_barrier_ev": 5.01, "percent_with_a_gap": 90.0}, "partly_crystallised": false, "strongest_bragg_peak_of_the_cations": 0.145, "mean_atom_of_the_channel_faces": {"bonds_to_insulator_anions": 1.938, "bonds_to_insulator_cations": 0.0, "bonds_along_the_face": 0.0, "share_with_under_four_bonds": 0.062}, "largest_force_left_ev_angstrom": 0.023, "quench_ps": 13.8, "structure_from_learned_potential": {"lattice_angstrom": [[12.272, 0.0, 0.0], [0.0, 12.272, 0.0], [0.0, 0.0, 33.536]], "sites_fractional": [["Ga", 0.9706, 0.9627, 0.4554], ["Ga", 0.2629, 0.2745, 0.4574], ["Ga", 0.9841, 0.4934, 0.4442], ["Ga", 0.2031, 0.7017, 0.4534], ["Ga", 0.5015, 0.9823, 0.4723], ["Ga", 0.7821, 0.2846, 0.4522], ["Ga", 0.5393, 0.4724, 0.4697], ["Ga", 0.7607, 0.7811, 0.4625], ["Sb", 0.133, 0.3806, 0.4068], ["Sb", 0.3891, 0.1258, 0.4189], ["Sb", 0.1186, 0.865, 0.4101], ["Sb", 0.3802, 0.6136, 0.4177], ["Sb", 0.6274, 0.3739, 0.408], ["Sb", 0.878, 0.1227, 0.4127], ["Sb", 0.6226, 0.8831, 0.4151], ["Sb", 0.8596, 0.6372, 0.411], ["Ga", 0.0038, 0.2475, 0.3665], ["Ga", 0.2553, 0.0062, 0.37], ["Ga", 0.9953, 0.747, 0.3645], ["Ga", 0.2596, 0.5092, 0.3654], ["Ga", 0.4974, 0.2435, 0.3666], ["Ga", 0.7488, 0.0032, 0.3671], ["Ga", 0.4941, 0.7476, 0.3698], ["Ga", 0.748, 0.5045, 0.3648], ["Sb", 0.125, 0.125, 0.3202], ["Sb", 0.375, 0.375, 0.3202], ["Sb", 0.125, 0.625, 0.3202], ["Sb", 0.375, 0.875, 0.3202], ["Sb", 0.625, 0.125, 0.3202], ["Sb", 0.875, 0.375, 0.3202], ["Sb", 0.625, 0.625, 0.3202], ["Sb", 0.875, 0.875, 0.3202], ["Ga", 0.0, 0.0, 0.2745], ["Ga", 0.25, 0.25, 0.2745], ["Ga", 0.0, 0.5, 0.2745], ["Ga", 0.25, 0.75, 0.2745], ["Ga", 0.5, 0.0, 0.2745], ["Ga", 0.75, 0.25, 0.2745], ["Ga", 0.5, 0.5, 0.2745], ["Ga", 0.75, 0.75, 0.2745], ["Sb", 0.125, 0.375, 0.2287], ["Sb", 0.375, 0.125, 0.2287], ["Sb", 0.125, 0.875, 0.2287], ["Sb", 0.375, 0.625, 0.2287], ["Sb", 0.625, 0.375, 0.2287], ["Sb", 0.875, 0.125, 0.2287], ["Sb", 0.625, 0.875, 0.2287], ["Sb", 0.875, 0.625, 0.2287], ["Ga", 0.0, 0.25, 0.183], ["Ga", 0.25, 0.0, 0.183], ["Ga", 0.0, 0.75, 0.183], ["Ga", 0.25, 0.5, 0.183], ["Ga", 0.5, 0.25, 0.183], ["Ga", 0.75, 0.0, 0.183], ["Ga", 0.5, 0.75, 0.183], ["Ga", 0.75, 0.5, 0.183], ["Sb", 0.125, 0.125, 0.1372], ["Sb", 0.375, 0.375, 0.1372], ["Sb", 0.125, 0.625, 0.1372], ["Sb", 0.375, 0.875, 0.1372], ["Sb", 0.625, 0.125, 0.1372], ["Sb", 0.875, 0.375, 0.1372], ["Sb", 0.625, 0.625, 0.1372], ["Sb", 0.875, 0.875, 0.1372], ["Ga", 0.9989, 0.0022, 0.0922], ["Ga", 0.2521, 0.253, 0.0893], ["Ga", 0.9946, 0.5018, 0.0916], ["Ga", 0.2487, 0.751, 0.0928], ["Ga", 0.4989, 0.0022, 0.0924], ["Ga", 0.7485, 0.253, 0.0923], ["Ga", 0.5038, 0.4947, 0.088], ["Ga", 0.7443, 0.7543, 0.0905], ["Sb", 0.1165, 0.38, 0.0458], ["Sb", 0.3908, 0.1303, 0.045], ["Sb", 0.1409, 0.8933, 0.049], ["Sb", 0.3685, 0.6292, 0.0472], ["Sb", 0.648, 0.3786, 0.0422], ["Sb", 0.8848, 0.1383, 0.0487], ["Sb", 0.6235, 0.8854, 0.0457], ["Sb", 0.87, 0.6273, 0.0436], ["Ga", 0.039, 0.2222, 0.9994], ["Ga", 0.2518, 0.0313, 0.9978], ["Ga", 0.0211, 0.7529, 0.0122], ["Ga", 0.2143, 0.5348, 0.0044], ["Ga", 0.5413, 0.2316, 0.9987], ["Ga", 0.759, 0.0146, 0.0064], ["Ga", 0.4939, 0.7586, 0.0036], ["Ga", 0.7875, 0.5011, 0.9858], ["Si", 0.3282, 0.5607, 0.6083], ["O", 0.2542, 0.6701, 0.6003], ["Si", 0.1234, 0.7193, 0.9391], ["O", 0.078, 0.7397, 0.7916], ["O", 0.7417, 0.3452, 0.6558], ["O", 0.4278, 0.8101, 0.9593], ["O", 0.6828, 0.9799, 0.7707], ["O", 0.0205, 0.8088, 0.9487], ["Si", 0.1627, 0.0794, 0.4971], ["Ta", 0.9383, 0.3381, 0.5284], ["O", 0.8065, 0.3853, 0.5475], ["Si", 0.1663, 0.6365, 0.7943], ["Si", 0.916, 0.534, 0.7145], ["Si", 0.7282, 0.898, 0.8883], ["Si", 0.7186, 0.2342, 0.6819], ["O", 0.0558, 0.0527, 0.6014], ["O", 0.5582, 0.6146, 0.8473], ["Si", 0.3047, 0.0463, 0.7782], ["Si", 0.1188, 0.4297, 0.7451], ["Ta", 0.0478, 0.2999, 0.8373], ["O", 0.8386, 0.9972, 0.7155], ["O", 0.3228, 0.4678, 0.5733], ["Ta", 0.9897, 0.787, 0.7512], ["O", 0.5947, 0.647, 0.9969], ["O", 0.0729, 0.6083, 0.4736], ["O", 0.7659, 0.2424, 0.727], ["O", 0.8788, 0.8667, 0.4885], ["O", 0.8881, 0.8837, 0.7735], ["Si", 0.6898, 0.3069, 0.8731], ["O", 0.3916, 0.4876, 0.8889], ["O", 0.4038, 0.1442, 0.6641], ["O", 0.5856, 0.2236, 0.6835], ["Si", 0.9523, 0.15, 0.9172], ["Si", 0.3271, 0.4515, 0.5244], ["O", 0.1675, 0.2107, 0.8414], ["O", 0.9332, 0.5418, 0.8671], ["O", 0.7667, 0.1243, 0.6598], ["O", 0.4487, 0.2812, 0.9598], ["O", 0.2634, 0.8741, 0.5613], ["O", 0.1634, 0.1615, 0.4607], ["O", 0.4093, 0.0312, 0.7462], ["Si", 0.6368, 0.9208, 0.8112], ["O", 0.3834, 0.8865, 0.8862], ["O", 0.8942, 0.3852, 0.471], ["O", 0.8507, 0.8736, 0.9039], ["Si", 0.7069, 0.4712, 0.5411], ["O", 0.106, 0.358, 0.7851], ["O", 0.3948, 0.0967, 0.8669], ["O", 0.0876, 0.643, 0.5544], ["Si", 0.6043, 0.7198, 0.7611], ["O", 0.455, 0.5969, 0.6145], ["O", 0.9919, 0.239, 0.9485], ["O", 0.6408, 0.2215, 0.9057], ["Si", 0.7189, 0.7084, 0.5497], ["Ta", 0.3236, 0.2242, 0.849], ["Si", 0.6935, 0.1177, 0.9284], ["O", 0.4766, 0.7044, 0.751], ["O", 0.9407, 0.1987, 0.5058], ["Ta", 0.7871, 0.255, 0.7853], ["O", 0.6617, 0.4779, 0.7091], ["O", 0.3177, 0.9582, 0.8138], ["Si", 0.566, 0.2984, 0.5741], ["Si", 0.5763, 0.6433, 0.6202], ["O", 0.9122, 0.3143, 0.8044], ["O", 0.5519, 0.6354, 0.9216], ["O", 0.3166, 0.167, 0.7927], ["O", 0.6695, 0.4821, 0.4955], ["O", 0.1412, 0.5892, 0.8374], ["O", 0.2319, 0.7802, 0.9258], ["O", 0.6181, 0.7096, 0.5813], ["Si", 0.9018, 0.8757, 0.5389], ["Si", 0.388, 0.6107, 0.7613], ["Ta", 0.4795, 0.4774, 0.8446], ["O", 0.8474, 0.5276, 0.6735], ["O", 0.0452, 0.0149, 0.4995], ["O", 0.6657, 0.9943, 0.913], ["Si", 0.6251, 0.8315, 0.6804], ["O", 0.3027, 0.2921, 0.8988], ["Ta", 0.1514, 0.7755, 0.5769], ["Si", 0.616, 0.1773, 0.5223], ["Si", 0.1666, 0.961, 0.7091], ["O", 0.7426, 0.5936, 0.8869], ["O", 0.4264, 0.8759, 0.5], ["O", 0.659, 0.6043, 0.771], ["O", 0.6598, 0.5476, 0.6351], ["O", 0.1346, 0.5558, 0.759], ["O", 0.6652, 0.4773, 0.9562], ["O", 0.2383, 0.5424, 0.5096], ["O", 0.4435, 0.4913, 0.5086], ["Si", 0.6296, 0.66, 0.8846], ["O", 0.9752, 0.2547, 0.5754], ["O", 0.8639, 0.9318, 0.9788], ["Si", 0.8337, 0.5034, 0.8974], ["O", 0.6824, 0.7333, 0.5047], ["Si", 0.7087, 0.4924, 0.7541], ["O", 0.2589, 0.9912, 0.4943], ["O", 0.5747, 0.7355, 0.6549], ["O", 0.5972, 0.3958, 0.8635], ["O", 0.6553, 0.7894, 0.8865], ["O", 0.6134, 0.4218, 0.5707], ["O", 0.6615, 0.7821, 0.7232], ["O", 0.0905, 0.4119, 0.872], ["Si", 0.3187, 0.45, 0.6919], ["O", 0.0254, 0.8411, 0.5506], ["O", 0.146, 0.1273, 0.9935], ["O", 0.0131, 0.446, 0.7155], ["O", 0.7638, 0.5845, 0.5547], ["O", 0.4535, 0.499, 0.9669], ["Si", 0.4747, 0.2605, 0.6609], ["O", 0.0936, 0.8534, 0.72], ["O", 0.9728, 0.2015, 0.8725], ["O", 0.9985, 0.0231, 0.9231], ["O", 0.692, 0.386, 0.7811], ["O", 0.242, 0.4456, 0.9612], ["O", 0.2902, 0.3358, 0.506], ["O", 0.5766, 0.0584, 0.5096], ["O", 0.2179, 0.3931, 0.716], ["O", 0.3599, 0.5501, 0.7199], ["O", 0.525, 0.9213, 0.6841], ["O", 0.2831, 0.9321, 0.6868], ["O", 0.2292, 0.7707, 0.5011], ["O", 0.0955, 0.0213, 0.6762], ["O", 0.7963, 0.3789, 0.8849], ["Si", 0.8073, 0.0005, 0.6689], ["O", 0.7173, 0.9061, 0.6604], ["O", 0.2857, 0.501, 0.6492], ["O", 0.411, 0.3352, 0.8304], ["Ta", 0.4106, 0.0129, 0.6923], ["Si", 0.406, 0.9719, 0.8509], ["O", 0.5116, 0.2648, 0.5306], ["O", 0.8857, 0.0026, 0.5516], ["O", 0.1285, 0.6614, 0.9837], ["O", 0.8398, 0.5104, 0.7524], ["O", 0.6564, 0.1206, 0.9756], ["O", 0.7056, 0.2263, 0.4928], ["O", 0.621, 0.7948, 0.7996], ["Si", 0.8125, 0.9953, 0.7623], ["O", 0.1972, 0.0209, 0.7503], ["O", 0.8478, 0.1067, 0.7833], ["O", 0.6553, 0.1976, 0.57], ["O", 0.5247, 0.9646, 0.8298], ["O", 0.0995, 0.8489, 0.6249], ["Si", 0.5669, 0.5633, 0.9613], ["O", 0.4101, 0.3549, 0.6845], ["O", 0.2875, 0.6762, 0.7837], ["Si", 0.3014, 0.8767, 0.5136], ["O", 0.1509, 0.1404, 0.5397], ["Si", 0.111, 0.5625, 0.518], ["O", 0.7131, 0.2301, 0.8339], ["Si", 0.9334, 0.9151, 0.9387], ["Si", 0.041, 0.9663, 0.6358], ["Ta", 0.0001, 0.1134, 0.5527], ["O", 0.8224, 0.1309, 0.9232], ["Si", 0.3368, 0.865, 0.932], ["O", 0.0926, 0.6213, 0.9097], ["Si", 0.7261, 0.4744, 0.6665], ["O", 0.047, 0.4477, 0.5252], ["O", 0.912, 0.9562, 0.645], ["Ta", 0.3665, 0.3944, 0.9369], ["O", 0.4302, 0.5215, 0.7926], ["O", 0.8797, 0.5055, 0.9426], ["Si", 0.0634, 0.5432, 0.8728], ["O", 0.9491, 0.6658, 0.7216], ["O", 0.8151, 0.7954, 0.5607], ["O", 0.736, 0.9385, 0.8422], ["O", 0.494, 0.2905, 0.6148], ["O", 0.2907, 0.9767, 0.9499]]}, "structure_after_r2scan": {"lattice_angstrom": [[12.272, 0.0, 0.0], [0.0, 12.272, 0.0], [0.0, 0.0, 33.536]], "sites_fractional": [["Ga", 0.9689, 0.9611, 0.4535], ["Ga", 0.2619, 0.2682, 0.4564], ["Ga", 0.9822, 0.4885, 0.4437], ["Ga", 0.2006, 0.7018, 0.4559], ["Ga", 0.5008, 0.9768, 0.4707], ["Ga", 0.7767, 0.2778, 0.451], ["Ga", 0.5326, 0.4797, 0.4668], ["Ga", 0.7621, 0.775, 0.4602], ["Sb", 0.1339, 0.3791, 0.4072], ["Sb", 0.3909, 0.1236, 0.4189], ["Sb", 0.1195, 0.8624, 0.4106], ["Sb", 0.3805, 0.6173, 0.4196], ["Sb", 0.6252, 0.3724, 0.4079], ["Sb", 0.8774, 0.1212, 0.412], ["Sb", 0.6243, 0.8813, 0.4147], ["Sb", 0.8603, 0.6326, 0.4104], ["Ga", 0.004, 0.2472, 0.3662], ["Ga", 0.2557, 0.0058, 0.3699], ["Ga", 0.9954, 0.7458, 0.3642], ["Ga", 0.2603, 0.5097, 0.3659], ["Ga", 0.4971, 0.2427, 0.3659], ["Ga", 0.7486, 0.0026, 0.3663], ["Ga", 0.4955, 0.7477, 0.3693], ["Ga", 0.7456, 0.5015, 0.3642], ["Sb", 0.125, 0.125, 0.3202], ["Sb", 0.375, 0.375, 0.3202], ["Sb", 0.125, 0.625, 0.3202], ["Sb", 0.375, 0.875, 0.3202], ["Sb", 0.625, 0.125, 0.3202], ["Sb", 0.875, 0.375, 0.3202], ["Sb", 0.625, 0.625, 0.3202], ["Sb", 0.875, 0.875, 0.3202], ["Ga", 0.0, 0.0, 0.2745], ["Ga", 0.25, 0.25, 0.2745], ["Ga", 0.0, 0.5, 0.2745], ["Ga", 0.25, 0.75, 0.2745], ["Ga", 0.5, 0.0, 0.2745], ["Ga", 0.75, 0.25, 0.2745], ["Ga", 0.5, 0.5, 0.2745], ["Ga", 0.75, 0.75, 0.2745], ["Sb", 0.125, 0.375, 0.2287], ["Sb", 0.375, 0.125, 0.2287], ["Sb", 0.125, 0.875, 0.2287], ["Sb", 0.375, 0.625, 0.2287], ["Sb", 0.625, 0.375, 0.2287], ["Sb", 0.875, 0.125, 0.2287], ["Sb", 0.625, 0.875, 0.2287], ["Sb", 0.875, 0.625, 0.2287], ["Ga", 0.0, 0.25, 0.183], ["Ga", 0.25, 0.0, 0.183], ["Ga", 0.0, 0.75, 0.183], ["Ga", 0.25, 0.5, 0.183], ["Ga", 0.5, 0.25, 0.183], ["Ga", 0.75, 0.0, 0.183], ["Ga", 0.5, 0.75, 0.183], ["Ga", 0.75, 0.5, 0.183], ["Sb", 0.125, 0.125, 0.1372], ["Sb", 0.375, 0.375, 0.1372], ["Sb", 0.125, 0.625, 0.1372], ["Sb", 0.375, 0.875, 0.1372], ["Sb", 0.625, 0.125, 0.1372], ["Sb", 0.875, 0.375, 0.1372], ["Sb", 0.625, 0.625, 0.1372], ["Sb", 0.875, 0.875, 0.1372], ["Ga", 0.0005, 0.0003, 0.0923], ["Ga", 0.2537, 0.2515, 0.089], ["Ga", 0.9947, 0.5013, 0.0916], ["Ga", 0.2497, 0.7504, 0.0928], ["Ga", 0.5018, 0.9996, 0.0926], ["Ga", 0.7526, 0.2496, 0.092], ["Ga", 0.5039, 0.4955, 0.0881], ["Ga", 0.7457, 0.7524, 0.0903], ["Sb", 0.1144, 0.3763, 0.0455], ["Sb", 0.3898, 0.1232, 0.0445], ["Sb", 0.1412, 0.8916, 0.0473], ["Sb", 0.3675, 0.6271, 0.0459], ["Sb", 0.6478, 0.3731, 0.0411], ["Sb", 0.8868, 0.1334, 0.0471], ["Sb", 0.6236, 0.8811, 0.0447], ["Sb", 0.8669, 0.6212, 0.0424], ["Ga", 0.0405, 0.2176, 0.9984], ["Ga", 0.2496, 0.0274, 0.9961], ["Ga", 0.0252, 0.741, 0.0158], ["Ga", 0.2146, 0.5266, 0.0039], ["Ga", 0.5405, 0.2228, 0.9994], ["Ga", 0.7614, 0.0076, 0.0056], ["Ga", 0.4933, 0.7552, 0.0026], ["Ga", 0.7816, 0.4891, 0.9858], ["Si", 0.3293, 0.555, 0.6059], ["O", 0.2597, 0.666, 0.5972], ["Si", 0.1223, 0.7143, 0.9387], ["O", 0.0707, 0.7317, 0.7899], ["O", 0.7433, 0.3333, 0.6516], ["O", 0.4301, 0.8077, 0.9574], ["O", 0.6807, 0.9684, 0.7677], ["O", 0.0219, 0.8047, 0.9442], ["Si", 0.1613, 0.0743, 0.4955], ["Ta", 0.9357, 0.3325, 0.5262], ["O", 0.8014, 0.3748, 0.5446], ["Si", 0.1622, 0.6317, 0.7931], ["Si", 0.9147, 0.5237, 0.7123], ["Si", 0.7286, 0.8934, 0.886], ["Si", 0.7199, 0.2244, 0.6789], ["O", 0.0576, 0.0469, 0.5993], ["O", 0.5603, 0.6071, 0.8451], ["Si", 0.3031, 0.0364, 0.7755], ["Si", 0.1192, 0.4225, 0.7435], ["Ta", 0.051, 0.2929, 0.8358], ["O", 0.8371, 0.989, 0.7122], ["O", 0.3198, 0.46, 0.5722], ["Ta", 0.9876, 0.7773, 0.748], ["O", 0.5929, 0.6428, 0.9948], ["O", 0.0733, 0.6074, 0.4733], ["O", 0.7711, 0.2335, 0.7234], ["O", 0.8794, 0.8619, 0.4864], ["O", 0.8859, 0.874, 0.7699], ["Si", 0.6916, 0.2996, 0.871], ["O", 0.3943, 0.4783, 0.8868], ["O", 0.4044, 0.1384, 0.6644], ["O", 0.5868, 0.2185, 0.6827], ["Si", 0.9523, 0.1441, 0.9157], ["Si", 0.3256, 0.4442, 0.5232], ["O", 0.1713, 0.2059, 0.8408], ["O", 0.9345, 0.5347, 0.867], ["O", 0.7621, 0.1123, 0.6567], ["O", 0.4478, 0.2773, 0.9609], ["O", 0.2705, 0.8769, 0.5624], ["O", 0.1615, 0.1552, 0.459], ["O", 0.4074, 0.0206, 0.7434], ["Si", 0.639, 0.9075, 0.8085], ["O", 0.3798, 0.8806, 0.8844], ["O", 0.8906, 0.3795, 0.4697], ["O", 0.8507, 0.8694, 0.9015], ["Si", 0.7042, 0.4636, 0.5385], ["O", 0.1089, 0.3486, 0.783], ["O", 0.4033, 0.0878, 0.8621], ["O", 0.089, 0.6349, 0.5538], ["Si", 0.6045, 0.7081, 0.759], ["O", 0.4578, 0.586, 0.6115], ["O", 0.9904, 0.2316, 0.9476], ["O", 0.6409, 0.2155, 0.9037], ["Si", 0.7218, 0.6998, 0.5469], ["Ta", 0.3292, 0.2162, 0.8461], ["Si", 0.6937, 0.1119, 0.9269], ["O", 0.4741, 0.7034, 0.7522], ["O", 0.939, 0.193, 0.5038], ["Ta", 0.7894, 0.2444, 0.7828], ["O", 0.6623, 0.4618, 0.7053], ["O", 0.3161, 0.9489, 0.8113], ["Si", 0.5651, 0.2916, 0.5729], ["Si", 0.5782, 0.6336, 0.6171], ["O", 0.9149, 0.3034, 0.8014], ["O", 0.5527, 0.6325, 0.9193], ["O", 0.3132, 0.1574, 0.7899], ["O", 0.6639, 0.478, 0.4936], ["O", 0.1411, 0.5861, 0.8367], ["O", 0.2337, 0.771, 0.9255], ["O", 0.6213, 0.7008, 0.5788], ["Si", 0.9035, 0.8686, 0.5362], ["Si", 0.3839, 0.6093, 0.7605], ["Ta", 0.48, 0.4705, 0.8425], ["O", 0.8484, 0.5146, 0.671], ["O", 0.044, 0.01, 0.4983], ["O", 0.6652, 0.9889, 0.9108], ["Si", 0.6249, 0.8199, 0.6778], ["O", 0.3126, 0.2829, 0.8962], ["Ta", 0.1569, 0.7702, 0.5721], ["Si", 0.6117, 0.1684, 0.5215], ["Si", 0.1667, 0.9486, 0.7061], ["O", 0.7439, 0.588, 0.8849], ["O", 0.4245, 0.8684, 0.4978], ["O", 0.6485, 0.5871, 0.767], ["O", 0.6623, 0.5391, 0.6326], ["O", 0.1313, 0.5478, 0.7587], ["O", 0.662, 0.4726, 0.9537], ["O", 0.2381, 0.5363, 0.5081], ["O", 0.4432, 0.4824, 0.5087], ["Si", 0.6309, 0.6543, 0.8823], ["O", 0.9716, 0.2485, 0.5735], ["O", 0.8644, 0.9269, 0.9765], ["Si", 0.8332, 0.497, 0.8969], ["O", 0.6835, 0.7254, 0.5022], ["Si", 0.7057, 0.4783, 0.7506], ["O", 0.2577, 0.9862, 0.4937], ["O", 0.5734, 0.7252, 0.6521], ["O", 0.5985, 0.3871, 0.8602], ["O", 0.6568, 0.7838, 0.8833], ["O", 0.6122, 0.4151, 0.5692], ["O", 0.6602, 0.7676, 0.7203], ["O", 0.0936, 0.4064, 0.8699], ["Si", 0.3208, 0.4474, 0.6904], ["O", 0.0276, 0.8344, 0.5473], ["O", 0.1614, 0.1408, 0.9921], ["O", 0.0126, 0.4369, 0.7145], ["O", 0.765, 0.5753, 0.5523], ["O", 0.4507, 0.4971, 0.964], ["Si", 0.4752, 0.2546, 0.6602], ["O", 0.0962, 0.8398, 0.7178], ["O", 0.9749, 0.1965, 0.871], ["O", 0.999, 0.018, 0.9213], ["O", 0.6909, 0.3727, 0.7779], ["O", 0.2416, 0.4367, 0.9602], ["O", 0.2861, 0.3291, 0.5054], ["O", 0.5701, 0.0488, 0.5107], ["O", 0.2194, 0.3914, 0.7142], ["O", 0.3628, 0.547, 0.7187], ["O", 0.527, 0.9115, 0.6828], ["O", 0.2841, 0.9217, 0.6844], ["O", 0.2247, 0.7677, 0.5064], ["O", 0.0943, 0.0092, 0.6739], ["O", 0.7965, 0.3728, 0.8835], ["Si", 0.807, 0.9896, 0.6653], ["O", 0.7195, 0.8919, 0.6581], ["O", 0.2881, 0.5002, 0.648], ["O", 0.4136, 0.3273, 0.8263], ["Ta", 0.4114, 0.0026, 0.6897], ["Si", 0.4059, 0.9608, 0.848], ["O", 0.5077, 0.256, 0.5304], ["O", 0.8861, 0.9947, 0.5501], ["O", 0.1273, 0.6568, 0.9834], ["O", 0.836, 0.5021, 0.7497], ["O", 0.6582, 0.1158, 0.9741], ["O", 0.6988, 0.2152, 0.4908], ["O", 0.6366, 0.78, 0.7971], ["Si", 0.8104, 0.9848, 0.7588], ["O", 0.1959, 0.0098, 0.7475], ["O", 0.8458, 0.095, 0.7807], ["O", 0.6542, 0.191, 0.5688], ["O", 0.5225, 0.9424, 0.8259], ["O", 0.1015, 0.8409, 0.6213], ["Si", 0.5655, 0.56, 0.9591], ["O", 0.4116, 0.3513, 0.6831], ["O", 0.2806, 0.676, 0.7805], ["Si", 0.3032, 0.8756, 0.5147], ["O", 0.1491, 0.1365, 0.5379], ["Si", 0.1108, 0.5561, 0.5168], ["O", 0.7185, 0.2226, 0.8322], ["Si", 0.9344, 0.9086, 0.9366], ["Si", 0.0422, 0.9568, 0.6324], ["Ta", 0.999, 0.1078, 0.5508], ["O", 0.822, 0.1253, 0.9202], ["Si", 0.3356, 0.8591, 0.9307], ["O", 0.0948, 0.6131, 0.9096], ["Si", 0.7276, 0.462, 0.6629], ["O", 0.0459, 0.4418, 0.523], ["O", 0.9126, 0.9467, 0.6418], ["Ta", 0.3671, 0.3872, 0.9364], ["O", 0.4186, 0.5206, 0.793], ["O", 0.8755, 0.4982, 0.9425], ["Si", 0.0648, 0.5375, 0.8723], ["O", 0.948, 0.655, 0.719], ["O", 0.8182, 0.7864, 0.558], ["O", 0.7354, 0.9342, 0.8398], ["O", 0.4948, 0.2841, 0.6141], ["O", 0.2872, 0.9705, 0.9483]]}, "definitions": "The barrier for holes is the channel's valence edge less the insulator's, and that for electrons is the insulator's conduction edge less the channel's. By our own rule, the glass's valence edge passes over one filled level for every 20 anions, which in oxides usually puts it 0.2 to 0.7 eV under the highest, and with nitrogen can put it further. Its conduction edge passes over up to as many empty levels that are spread over fewer than ten atoms.", "run_times": ["r²SCAN and HSE06 on the channel's crystal in our DFT code (8 atoms): 64 s on 16 vCPUs (AMD EPYC).", "melt, quench and vibrations of the glass with PET-MAD, 6 runs (124 atoms): 1,035 to 2,204 s each on 4 vCPUs (AMD EPYC, Intel Xeon).", "r²SCAN relaxation of the glass in our DFT code, 6 runs (124 atoms): 179 to 843 s each on 16 vCPUs (AMD EPYC).", "levels of the glass in our DFT code, once with HSE06 and twice with dielectric-dependent PBE0, 6 runs (124 atoms): 319 to 1,192 s each on 16 vCPUs (AMD EPYC, Intel Xeon).", "melt and quench of the insulator on the channel with PET-MAD, 10 runs (255 atoms): 961 to 4,937 s each on 16 vCPUs (AMD EPYC, Intel Xeon).", "r²SCAN relaxation of the stack in our DFT code, 10 runs (255 atoms): 377 to 817 s each on 16 vCPUs (AMD EPYC, Intel Xeon)."]}